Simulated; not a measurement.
{"title": "Dissociative adsorption, on Mo(110), with half a layer of O in threefold hollows (2×1): Ti(NMe₂)₄ dissociates at its bond to NMe₂", "sort": "dissociative adsorption", "process": "Steps of this sort occur in chemical vapour and atomic layer deposition. These molecules and this surface are one of many combinations that were calculated for comparison, and need not be a working process.", "equation": "Ti(NMe₂)₄ → Ti(NMe₂)₃* + NMe₂*", "notation": "A star marks what is bound to the surface. NMe₂ is dimethylamido.", "surface": "Mo(110), with half a layer of O in threefold hollows (2×1)", "molecules": ["Ti(NMe₂)₄, tetrakis(dimethylamido)titanium (TDMAT)"], "series": [{"series": "on several surfaces: Ti(NMe₂)₄ dissociates at its bond to NMe₂", "what_changes": "the surface", "here": "Mo(110), with half a layer of O in threefold hollows (2×1)"}, {"series": "on Mo(110), with half a layer of O in threefold hollows (2×1): M(NMe₂)₄ dissociates at its bond to NMe₂", "what_changes": "the central atom M", "here": "Ti"}, {"series": "on Mo(110), with half a layer of O in threefold hollows (2×1): TiL₄ dissociates at its bond to L", "what_changes": "the ligand L", "here": "NMe₂"}], "method": {"slab": "The slab was cut from the bulk crystal, with 4 atomic layers. The lowest 2 are held at the bulk's places. The cell has r²SCAN+rVV10's own lattice constants. The pattern of O is borrowed from W(110). For this record DFT relaxed all but the 32 held atoms of the slab's 72 (Mo₆₄O₈), in a periodic cell of 10.89 by 10.89 Å at 109° (1.12 nm²) that is 27.5 Å high.", "dft": "Plane-wave PAW DFT in our DFT code, with a cutoff of 540 eV (around which the plane waves fade out), a 3×3 mesh of k-points centred on Γ, Gaussian smearing of 0.2 eV and a dipole correction. Each gas is one molecule in a box, at the same cutoff. Structures were converged on r²SCAN+rVV10's own forces, to 0.03 eV/Å unless a doubt says otherwise, by our optimiser, in which a learned potential only chooses the next point. Each energy is then a single point with a search for lower electronic states, magnetic ones included. The values in rev-vdW-DF2 and RPBE are such single points on r²SCAN+rVV10's structures, and not those methods' own minima or saddles. RPBE has no dispersion term, so can put a state that dispersion binds, as it does a large adsorbed molecule, far too high.", "search": "Paths were searched with the potential PET-MAD (PET-MAD-S 1.6, learned from r²SCAN without spin), with D3(BJ) added. From 18 choices of reacting atoms it relaxed 224 poses with the bonds half made, tried to climb from 36 of them to saddles, and drove the bonds from 20 other starts, and found 9 paths, repeats included. The choices were of these sorts: with the molecule's Ti brought to an O atom bonded to three Mo, and its N to a Mo atom bonded to ten Mo and one O; with the molecule's Ti brought to an O atom bonded to three Mo, and its N to a Mo atom bonded to ten Mo and two O; over one Mo atom; with the molecule's Ti brought to a Mo atom bonded to ten Mo and one O, and its N to a Mo atom bonded to ten Mo and one O; with the molecule's Ti brought to a Mo atom bonded to ten Mo and two O, and its N to a Mo atom bonded to ten Mo and one O; with the molecule's Ti brought to a Mo atom bonded to ten Mo and one O, and its N to a Mo atom bonded to ten Mo and two O; with only the ligand brought to a Mo atom bonded to ten Mo and one O. A second learned potential made 192 further searches for saddles and relaxed 200 poses of the adsorbed gas. 5 of the lowest paths were then tried in DFT. The record gives one that runs downhill from the gas if there is one, and otherwise the lowest, preferring those without side reactions. Each saddle has a negative curvature in DFT, and was followed down on both sides. A lower path, or another reaction altogether, may exist. Any barrier between the gas and the path's start wasn't searched for in DFT.", "zero_point_terms": "They are harmonic, from the vibrations of 17 atoms at and around the reacting bonds, with all the others held. Each is for r²SCAN+rVV10's own states, and needn't suit a method whose value is between others. None is given for a value whose free molecule isn't wholly among those atoms.", "warnings": "The optimiser's points go through the program's interface for dynamics, which can warn of a trajectory's energy whenever the search jumps to an unrelated structure. A real change of electronic state at a given structure shows against its single point, and is then listed as a doubt."}, "known_errors": ["This sort of step missed our check against measurements. Against 10 barriers from the gas to the dissociation of H₂, CH₄ and NH₃ on elemental metals, derived from experiments, r²SCAN+rVV10 was off by 0.34 eV on average (55% of their mean size), and too low in 9. Of 24 differences over 0.3 eV between those cases, r²SCAN+rVV10 had the right sign in 24, and was off by 0.26 eV (35%) on average. Most of the references are for a rigid face, where ours relaxes. That of H₂ on Ru is on the way in from the gas, where ours is a later saddle. No precursor was checked.", "In 97 random steps of this kind, searched with one potential, a second search with twice the tries found a path more than 0.1 eV lower, or one with no barrier, in 16, where barriers averaged 0.9 eV. Three slower ones hadn't ended, and neither search can find a mechanism that wasn't among its routes.", "On our structures, mostly of non-metals, VASP's single points repeated 133 of r²SCAN+rVV10's barriers to 0.008 eV on average (1% of their mean size), and 159 reaction energies to 0.012 eV (1%). A finer k-mesh moved such values by under 0.01 eV on average (under 1%), and by 0.17 eV at most.", "Energies are electronic ones, extrapolated to no smearing, with no zero-point, thermal or entropy terms and no spin–orbit coupling. They hold for this slab and coverage, and the slab's size wasn't varied for this case."], "doubts": ["Some of these results are doubtful; see the notes after them."], "reacting_bonds": {"site_and_mechanism": "with the molecule's Ti brought to an O atom bonded to three Mo, and its N to a Mo atom bonded to ten Mo and two O", "bonds_to_break": ["Ti73–N84"], "pairs_that_the_search_drew_together": ["Ti73–O65", "N84–Mo54"]}, "outcome": "One saddle was found on the path.", "values": [{"quantity": "barrier", "definition": "The energy of the saddle less that of the path's start.", "eV": {"r²SCAN+rVV10": 0.02, "rev-vdW-DF2": 0.03, "RPBE": 0.08}, "agreement": "The slab's 2 methods with dispersion span 0.01 eV.", "zero_point_term_to_add_eV": {"r²SCAN+rVV10": -0.02}}, {"quantity": "saddle's energy from the gas", "definition": "The energy of the saddle less that of the reactants apart. It's negative where the saddle lies below the gas's level.", "eV": {"r²SCAN+rVV10": -2.22, "rev-vdW-DF2": -1.68, "RPBE": 1.69}, "agreement": "The slab's 2 methods with dispersion agree on the sign, and span 0.54 eV, or 24% of r²SCAN+rVV10's value. RPBE, without dispersion, has the opposite sign to r²SCAN+rVV10."}, {"quantity": "reverse barrier", "definition": "The energy of the saddle less that of the path's end.", "eV": {"r²SCAN+rVV10": 0.4, "rev-vdW-DF2": 0.43, "RPBE": 0.22}, "agreement": "The slab's 2 methods with dispersion span 0.03 eV, or 7% of r²SCAN+rVV10's value.", "zero_point_term_to_add_eV": {"r²SCAN+rVV10": 0.0}}, {"quantity": "largest rise", "definition": "Each method's own largest rise from one state to a later one, between the reactants and the products, among the states that it calculated. In r²SCAN+rVV10 it's from the path's start to the saddle.", "eV": {"r²SCAN+rVV10": 0.02, "rev-vdW-DF2": 0.03, "RPBE": 1.69}, "agreement": "The slab's 2 methods with dispersion span 0.01 eV.", "zero_point_term_to_add_eV": {"r²SCAN+rVV10": -0.02}}, {"quantity": "adsorption energy", "definition": "The energy of the path's start less that of the reactants apart. It's negative where the gas binds, before it reacts. Only places near the reacting sites were searched.", "eV": {"r²SCAN+rVV10": -2.24, "rev-vdW-DF2": -1.71, "RPBE": 1.61}, "agreement": "The slab's 2 methods with dispersion agree on the sign, and span 0.53 eV, or 24% of r²SCAN+rVV10's value. RPBE, without dispersion, has the opposite sign to r²SCAN+rVV10."}, {"quantity": "reaction energy", "definition": "The energy of the path's end less that of the reactants apart. It's negative where the step releases energy. The product is the minimum in which this path ends, and may not be the lowest.", "eV": {"r²SCAN+rVV10": -2.62, "rev-vdW-DF2": -2.11, "RPBE": 1.46}, "agreement": "The slab's 2 methods with dispersion agree on the sign, and span 0.51 eV, or 19% of r²SCAN+rVV10's value. RPBE, without dispersion, has the opposite sign to r²SCAN+rVV10."}, {"quantity": "reaction energy to the lowest product found", "definition": "The same equation's energy, to the lowest product of a separate search over sites and conformers, which a learned potential proposed and DFT relaxed. No path to that product was calculated. This case's series take this value. Its route or site, before it relaxed: with only the ligand brought to a Mo atom bonded to ten Mo and one O. In it Ti73 is bonded to N75, N102, O69, N93, O70, Mo58 and Mo62; N84 is bonded to C83, C85, Mo49 and Mo61.", "eV": {"r²SCAN+rVV10": -3.47, "rev-vdW-DF2": -2.97, "RPBE": 0.36}, "agreement": "The slab's 2 methods with dispersion agree on the sign, and span 0.50 eV, or 14% of r²SCAN+rVV10's value. RPBE, without dispersion, has the opposite sign to r²SCAN+rVV10."}], "notes": ["In the potential, 1 of the 9 paths that were found reached the product with no saddle.", "No rate is given, since the barrier or the vibrations that were calculated don't support one."], "states": {"about": "All of these are r²SCAN+rVV10's, unless a key names another method. An atom's number is its place in the cell, and a bonded neighbour is any atom within about 1.3 times the sum of the covalent radii, which at a saddle can be a mere contact. Energies count from the surface before the step, with any arriving gas far away. An imaginary wavenumber is from DFT's curvature along a direction that the optimiser's model gave, so its size is a lower limit. Where a molecule has no bound empty level, its LUMO is a state of its box. A d band's centre is taken from 10 eV below the Fermi level to 5 eV above. The dipole is the whole cell's, and is positive where its positive end is on top.", "in_order": [{"state": "the surface before the step", "is": "a minimum", "bonded_neighbours_Å": {"Mo54": "O65 2.04, O66 2.05, 10 Mo at 2.60 to 3.17", "O65": "Mo49 2.02, Mo54 2.04, Mo53 2.05"}, "bader_charges_e": {"Mo54": 0.62, "O65": -1.09}, "work_function_eV": 5.17, "d_band_centres_from_the_fermi_level_eV": {"Mo54": -0.45}, "dipole_e_Å": -0.25}, {"state": "the arriving gas", "is": "a molecule of TiC₈H₂₄N₄", "lengths_Å": {"Ti73–N84": 1.91}, "bonded_neighbours_Å": {"Ti73": "N84 1.91, N93 1.91, N102 1.91, N75 1.91", "N84": "C83 1.44, C85 1.45, Ti73 1.91"}, "bader_charges_e": {"Ti73": 2.07, "N84": -1.22}, "homo_lumo_gap_eV": {"r²SCAN+rVV10": 3.46}}, {"state": "the path's start", "is": "a minimum", "energy_eV": -2.24, "lengths_Å": {"Ti73–N84": 2.17, "Ti73–O65": 2.07, "N84–Mo54": 2.39}, "bonded_neighbours_Å": {"Mo54": "O66 2.07, O65 2.12, N84 2.39, 10 Mo at 2.54 to 3.29, Ti73 3.11", "O65": "Mo53 2.04, Mo49 2.09, Mo54 2.12, Ti73 2.07", "Ti73": "N93 1.92, N75 1.93, N84 2.17, N102 2.25, O65 2.07, O66 2.31, Mo54 3.11", "N84": "C85 1.47, C83 1.47, Ti73 2.17, Mo54 2.39"}, "bader_charges_e": {"Mo54": 0.72, "O65": -1.2, "Ti73": 2.14, "N84": -1.16, "sum over the atoms from the gas": 0.25}, "work_function_eV": 3.57, "dipole_e_Å": 0.74, "other_bonds_since_the_reactants": "Mo49–N102, Mo54–Ti73 and O66–Ti73 formed"}, {"state": "the saddle", "is": "a saddle", "energy_eV": -2.22, "lengths_Å": {"Ti73–N84": 2.29, "Ti73–O65": 2.04, "N84–Mo54": 2.43}, "imaginary_wavenumber_per_cm": 38, "bonded_neighbours_Å": {"Mo54": "O66 2.06, O65 2.13, N84 2.43, 10 Mo at 2.52 to 3.26, Ti73 3.06", "O65": "Mo53 2.03, Mo49 2.10, Mo54 2.13, Ti73 2.04", "Ti73": "N93 1.93, N75 1.93, N102 2.23, N84 2.29, O65 2.04, O66 2.24, Mo54 3.06", "N84": "C85 1.47, C83 1.48, Ti73 2.29, Mo54 2.43"}, "bader_charges_e": {"Mo54": 0.69, "O65": -1.2, "Ti73": 2.13, "N84": -1.18, "sum over the atoms from the gas": 0.25}, "work_function_eV": 3.56, "dipole_e_Å": 0.75, "other_bonds_since_the_reactants": "Mo49–N102 and O66–Ti73 formed"}, {"state": "the path's end", "is": "a minimum", "energy_eV": -2.62, "lengths_Å": {"Ti73–N84": 3.57, "Ti73–O65": 2.1, "N84–Mo54": 2.25}, "bonded_neighbours_Å": {"Mo54": "O66 2.05, O65 2.13, N84 2.25, 10 Mo at 2.57 to 3.26, Ti73 3.27", "O65": "Mo53 2.09, Mo49 2.12, Mo54 2.13, Ti73 2.10", "Ti73": "N75 1.93, N93 1.94, N102 2.07, O65 2.10, O66 2.14, Mo49 3.09, Mo50 3.13, Mo54 3.27", "N84": "C85 1.46, C83 1.47, Mo58 2.13, Mo54 2.25"}, "bader_charges_e": {"Mo54": 0.78, "O65": -1.2, "Ti73": 2.06, "N84": -1.15, "sum over the atoms from the gas": 0.24}, "work_function_eV": 3.55, "dipole_e_Å": 0.76, "other_bonds_since_the_reactants": "Mo49–Ti73, Mo49–N102, Mo50–Ti73, Mo54–Ti73, Mo58–N84 and O66–Ti73 formed"}]}, "structures": {"about": "Positions in Å of the reacting groups and the atoms that hold them, with the vacuum along +z. The slab is periodic in its plane, so two bonded atoms may be printed a cell apart. The minima and saddles are r²SCAN+rVV10's.", "the path's start": "Mo49 3.46 5.20 12.83; Mo50 2.62 7.79 12.57; Mo53 6.37 5.10 12.66; Mo54 5.58 7.73 12.83; Mo58 8.11 7.78 12.64; O65 5.06 5.99 13.93; O66 3.99 8.48 13.92; Ti73 4.44 7.00 15.63; C74 4.17 8.90 17.91; N75 3.58 8.36 16.69; C76 2.44 9.17 16.32; H77 4.44 9.95 17.77; H78 3.46 8.86 18.75; H79 5.07 8.36 18.20; H80 2.01 8.84 15.37; H81 2.72 10.22 16.20; H82 1.66 9.10 17.09; C83 7.49 7.16 15.63; N84 6.34 7.90 15.09; C85 6.45 9.27 15.61; H86 7.40 7.08 16.72; H87 7.54 6.15 15.22; H88 8.44 7.66 15.42; H89 5.58 9.87 15.33; H90 7.37 9.76 15.27; H91 6.50 9.25 16.71; C92 5.97 4.78 16.91; N93 5.03 5.88 17.07; C94 4.48 5.85 18.41; H95 6.27 4.65 15.87; H96 5.50 3.84 17.23; H97 6.86 4.92 17.52; H98 3.66 6.55 18.53; H99 4.10 4.84 18.65; H100 5.25 6.07 19.17; C101 1.60 5.97 15.72; N102 2.84 5.53 15.06; C103 3.12 4.20 15.63; H104 1.25 6.92 15.31; H105 0.79 5.24 15.61; H106 1.78 6.11 16.79; H107 4.09 3.82 15.30; H108 3.13 4.25 16.72; H109 2.34 3.48 15.34", "the saddle": "Mo49 3.46 5.22 12.83; Mo50 2.61 7.80 12.58; Mo53 6.37 5.08 12.65; Mo54 5.56 7.71 12.76; Mo58 8.08 7.75 12.70; O65 5.08 5.99 13.92; O66 4.05 8.47 13.93; Ti73 4.57 7.06 15.58; C74 4.51 8.94 17.92; N75 3.87 8.46 16.71; C76 2.76 9.34 16.39; H77 4.85 9.98 17.78; H78 3.82 8.94 18.77; H79 5.38 8.34 18.18; H80 2.26 9.05 15.47; H81 3.10 10.38 16.26; H82 2.01 9.32 17.20; C83 7.65 7.01 15.58; N84 6.62 7.86 14.94; C85 6.78 9.19 15.53; H86 7.47 6.96 16.66; H87 7.62 5.99 15.18; H88 8.65 7.41 15.43; H89 6.01 9.88 15.18; H90 7.77 9.61 15.31; H91 6.70 9.14 16.62; C92 5.98 4.74 16.86; N93 5.13 5.90 17.02; C94 4.60 5.90 18.38; H95 6.26 4.58 15.82; H96 5.47 3.83 17.20; H97 6.90 4.83 17.45; H98 3.82 6.65 18.50; H99 4.17 4.92 18.62; H100 5.39 6.09 19.12; C101 1.66 6.23 15.70; N102 2.88 5.69 15.08; C103 3.07 4.35 15.67; H104 1.36 7.17 15.24; H105 0.81 5.54 15.60; H106 1.83 6.41 16.77; H107 4.01 3.90 15.34; H108 3.09 4.42 16.76; H109 2.24 3.69 15.39", "the path's end": "Mo49 3.43 5.21 12.83; Mo50 2.63 7.81 12.59; Mo53 6.32 5.09 12.69; Mo54 5.54 7.68 12.80; Mo58 8.11 7.76 12.73; O65 5.00 6.02 14.01; O66 4.08 8.49 13.98; Ti73 3.70 6.92 15.39; C74 3.36 9.32 16.61; N75 2.50 8.20 16.20; C76 1.13 8.64 16.26; H77 3.22 10.18 15.95; H78 3.13 9.62 17.64; H79 4.41 9.04 16.59; H80 0.43 7.89 15.89; H81 0.97 9.55 15.65; H82 0.84 8.89 17.29; C83 7.51 7.03 15.45; N84 6.97 8.01 14.51; C85 6.93 9.27 15.26; H86 6.98 7.11 16.40; H87 7.41 6.01 15.08; H88 8.58 7.22 15.63; H89 6.39 10.07 14.71; H90 7.93 9.62 15.51; H91 6.36 9.13 16.18; C92 5.60 5.20 17.03; N93 4.68 6.32 16.95; C94 4.42 6.79 18.31; H95 5.85 4.81 16.05; H96 5.16 4.38 17.62; H97 6.53 5.48 17.54; H98 3.62 7.53 18.33; H99 4.13 5.95 18.95; H100 5.32 7.24 18.75; C101 1.43 5.37 15.79; N102 2.71 5.14 15.08; C103 3.23 3.88 15.63; H104 0.91 6.22 15.40; H105 0.77 4.50 15.69; H106 1.64 5.52 16.86; H107 4.24 3.67 15.29; H108 3.23 3.92 16.73; H109 2.57 3.05 15.34"}, "notes_on_the_results": {"doubts": ["Another proposed path, which might be lower, came to nothing in DFT. It reacted in another way first."]}, "run_times": ["search for the step's paths with the learned potential PET-MAD and D3(BJ) (109 atoms): 3,622 s on 16 vCPUs (Intel Xeon).", "first guesses at the step's saddles with the learned potential PET-MAD and D3(BJ) (109 atoms): 416 s on 16 vCPUs (Intel Xeon).", "searches for saddles and their ends with a learned potential, and not DFT, 3 runs (109 atoms): 16 to 263 s each on one shared H100.", "turning groups about their bonds, with no energies: 2 s on 4 vCPUs (AMD EPYC).", "relaxations with a learned potential, and not DFT, 2 runs (109 atoms): 41 to 62 s each on one shared H100.", "checks of the proposed structures with the learned potential PET-MAD and D3(BJ), 2 runs (109 atoms): 23 to 153 s each on 8 vCPUs (AMD EPYC, Intel Xeon).", "r²SCAN+rVV10 relaxation in our DFT code, with the learned potential PET-MAD choosing the steps, 7 runs (72 to 109 atoms): 264 to 1,088 s each on 16 vCPUs (AMD EPYC, Intel Xeon).", "r²SCAN+rVV10 single point in our DFT code, with a search for lower electronic states, 10 runs (72 to 109 atoms): 834 to 1,710 s each on 16 vCPUs (AMD EPYC, Intel Xeon, Intel Xeon 6975P-C).", "r²SCAN+rVV10 relaxation of a molecule in our DFT code, with the learned potential PET-MAD choosing the steps (37 atoms): 52 s on 16 vCPUs (AMD EPYC).", "r²SCAN+rVV10 single point of a molecule in our DFT code, with a search for lower electronic states (37 atoms): 44 s on 16 vCPUs (AMD EPYC).", "r²SCAN+rVV10 search for saddles and their ends in our DFT code, with the learned potential PET-MAD choosing the steps (109 atoms): 5,511 s on 16 vCPUs (AMD EPYC).", "search for the lowest product with the learned potential PET-MAD and D3(BJ) (109 atoms): 584 s on 16 vCPUs (AMD EPYC).", "rev-vdW-DF2 single point in our DFT code, with a search for lower electronic states, 2 runs (72 to 109 atoms): 294 to 379 s each on 16 vCPUs (AMD EPYC).", "RPBE single point in our DFT code, with a search for lower electronic states, 2 runs (72 to 109 atoms): 380 to 499 s each on 16 vCPUs (AMD EPYC, Intel Xeon).", "rev-vdW-DF2 single point of a molecule in our DFT code, with a search for lower electronic states (37 atoms): 24 s on 16 vCPUs (AMD EPYC).", "RPBE single point of a molecule in our DFT code, with a search for lower electronic states (37 atoms): 13 s on 16 vCPUs (AMD EPYC).", "rev-vdW-DF2 single points on 3 structures in our DFT code, with a search for lower electronic states (109 atoms): 3,001 s on 16 vCPUs (Intel Xeon Platinum 8488C).", "RPBE single points on 3 structures in our DFT code, with a search for lower electronic states (109 atoms): 3,304 s on 16 vCPUs (Intel Xeon).", "r²SCAN+rVV10 force constants by finite differences in our DFT code, 5 runs (37 to 109 atoms): 548 to 8,645 s each on 16 vCPUs (AMD EPYC, AMD EPYC 9755, Intel Xeon)."]}